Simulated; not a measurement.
{"formula": "LiYbBO3", "space_group": "P2_1/c", "property": "orbital make-up of the electronic states", "method": {"name": "r²SCAN, with Löwdin's projections of the states", "program": "our DFT code", "known_error": "In our tests on 61 crystals, our DFT code and VASP agreed within 0.05 eV on a centre and 1 point on a share nine times in ten, but another choice of orbitals often changes a share by 10 to 60% of itself, and typically moves a centre by 0.1 eV, or by 0.3 for an early metal's d and 0.7 for a metal's p."}, "notes": ["Our DFT code projects the states on free atoms' orbitals, made orthogonal by Löwdin's method, and our own script averages over energy, so counts and shares are approximate.", "A shell's centre is the mean energy of the middle 80% of its filled states, over all its element's atoms, and its marks are the means around their 10% and 90% points. Its count includes its share of the bonds, so a formally empty shell has one too.", "Energies are from the valence-band top, and states are counted down to −12 eV. A shell may have gaps between its marks, so its centre is a mean and needn't be a level. Weight in a distant band can pull a mark far out, and the centre too.", "The shares of the highest filled and the lowest empty state are means over any states that are degenerate with them. Those within 0.3 eV can differ, since a flatter band nearby can outweigh that state.", "The d shell of Yb is wide enough to take in part of the neighbours' states, so its weight in the filled states can be too high.", "These states are calculated without spin–orbit coupling, which would split Yb 4f, and could mix or swap the make-up of the band edges.", "The remaining notes are on the crystal's structure and ground state.", "r²SCAN binds trivalent Yb too weakly, by about 0.6 eV for each Yb atom beyond its usual error, and divalent YbCl₂ by 0.4, in our tests against measurement.", "r²SCAN puts ytterbium's filled 4f states too high, so the real gap may be much wider than r²SCAN's.", "With spin–orbit coupling a gap in r²SCAN is usually too narrow, so it needn't be nearer the real one than the gap without."], "caution": "Some of these results are doubtful; see the notes after them.", "structure": {"cell": {"a": 6.404, "b": 6.371, "c": 7.682, "beta": 125.02}, "sites": [["Li", "4e", 0.095, 0.099, 0.1924], ["Yb", "4e", 0.3359, 0.6156, 0.1265], ["B", "4e", 0.2498, 0.1208, 0.9278], ["O", "4e", 0.0742, 0.0876, 0.7115], ["O", "4e", 0.2622, 0.5188, 0.5709], ["O", "4e", 0.4041, 0.2046, 0.4994]], "relaxed_in": "r²SCAN", "starting_structure": "a guess, made by putting other elements into another crystal's structure, and relaxing or resizing it with learned potentials"}, "values": {"filled_shells": {"Yb 5d": {"electrons_per_atom": 0.9, "centre_eV": -7.83, "lower_mark_eV": -10.2, "upper_mark_eV": -4.7}, "Yb 4f": {"electrons_per_atom": 13.9, "centre_eV": -0.11, "lower_mark_eV": -0.2, "upper_mark_eV": 0.0}, "B 2p": {"electrons_per_atom": 1.1, "centre_eV": -9.23, "lower_mark_eV": -9.8, "upper_mark_eV": -8.0}, "O 2p": {"electrons_per_atom": 5.0, "centre_eV": -7.53, "lower_mark_eV": -10.1, "upper_mark_eV": -5.7}}, "shares_within_0.3_eV_of_the_valence_band_top_percent": {"Yb 4f": 99}, "shares_within_0.3_eV_of_the_conduction_band_bottom_percent": {"Yb 4f": 14, "Yb 5d": 5, "O 2p": 3, "the rest": 79}, "shares_of_the_highest_filled_state_percent": {"Yb 4f": 98, "O 2p": 1}, "shares_of_the_lowest_empty_state_percent": {"Yb 4f": 25, "Yb 5d": 3, "O 2p": 1, "the rest": 71}}, "ground_state": {"method": "r²SCAN", "program": "our DFT code", "energy_above_hull_meV_per_atom": 37, "magnetic_order": "none"}, "notes_on_the_results": {"notes": ["What a shell has below the lowest energy that is counted, as in the 2s bands of N, O and F, is left out, so its count can be short. That limit may run through a band here, so the marks and centres of O 2p may depend on it.", "The rest of the states lies in shells that aren't named, such as most elements' outer s, or in no orbital, as between the atoms. At the conduction-band bottom it is so large that the named shells are a poor description. Most metals' empty p shells aren't projected on, so their neighbours' counts and shares take in part of that weight.", "The remaining notes are on the crystal's structure and ground state.", "Spin–orbit coupling takes the ground state's density of states at the Fermi level from 0.00 to 0.93 per eV per atom."]}, "run_times": {"this_property": ["Our DFT code, r²SCAN single point with density of states (24 atoms, 5×5×5 k-mesh, 9×9×9 k-mesh for the density of states): 65 s on 16 vCPUs (Intel Xeon)."]}}